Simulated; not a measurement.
{"formula": "CsCuNiF5", "space_group": "Imma", "property": "electric field gradients and quadrupole couplings", "method": {"name": "r²SCAN+U (U = 3 eV on Cu and 2.4 eV on Ni)", "program": "our DFT code", "known_error": "In our tests on 74 crystals, none a known magnet or with a U, 83 quadrupole couplings lay typically 10% from the measured ones, but small ones can be far off, and in four salts with nearly degenerate d orbitals Fe's Mössbauer splittings were mostly 1.6 to 3 times too large."}, "notes": ["The gradients are for atoms at rest. Vzz is the tensor's principal value of largest size. A coupling is the size of eQVzz/h, for the isotope's tabulated quadrupole moment Q (Stone, IAEA, INDC(NDS)-0833, 2021). A site's number counts its element's sites in the structure's order.", "The gradient at Ni is less sure than the known error says. In our repeats of gradients over 0.3 × 10²¹ V/m² that passed our other checks, our DFT code's and VASP's sizes differed by over a quarter at 17 of 48 sites of Ni and 12 of 44 of Ir, against 4% of all others.", "The gradients are those of the magnetic state, whose order, uneven filling of the orbitals or slight distortion can give a site a gradient or an asymmetry that the structure's symmetry forbids. Where it makes a site's atoms differ, the largest is given. An NQR line leaves out the hyperfine field of that order, which would split it.", "The remaining notes are on the crystal's structure and ground state.", "In our tests on five chlorides and bromides, the gap in r²SCAN with a U was up to 1.5 eV too narrow. We have tested no fluoride, whose gap may be several eV too narrow.", "r²SCAN+U can choose the wrong magnetic order, or give one to a crystal that really has none.", "Where Cu is beyond divalent, the gap and the moments can be false: r²SCAN with a U gave both to LaCuO₃, whose films are paramagnetic metals (Wang et al., arXiv:2504.07369, 2025)."], "caution": "The crystal's structure or ground state is in some doubt; see the notes after the results.", "structure": {"cell": {"a": 6.423, "b": 7.444, "c": 10.361}, "sites": [["Cs", "4e", 0, 0.25, 0.6204], ["Cu", "4c", 0.25, 0.25, 0.25], ["Ni", "4a", 0, 0, 0], ["F", "4e", 0, 0.25, 0.9249], ["F", "16j", 0.2256, 0.0721, 0.1238]], "relaxed_in": "r²SCAN+U (U = 3 eV on Cu and 2.4 eV on Ni)", "starting_structure": "a guess, made by putting other elements into another crystal's structure, and relaxing or resizing it with learned potentials"}, "values": {"sites": {"Cs": {"Vzz_1e21_V_per_m2": 7.06, "asymmetry": 0.2, "isotope": "133Cs", "quadrupole_coupling_size_MHz": 0.585, "highest_NQR_line_MHz": 0.125}, "Cu": {"Vzz_1e21_V_per_m2": -9.38, "asymmetry": 0.02, "Vzz_axis": "at 90° to its shortest bond (to F)", "isotope": "63Cu", "quadrupole_coupling_size_MHz": 49.9, "highest_NQR_line_MHz": 24.9}, "Ni": {"Vzz_1e21_V_per_m2": -1.54, "asymmetry": 0.14, "isotope": "61Ni", "quadrupole_coupling_size_MHz": 6.02, "highest_NQR_line_MHz": 3.02}, "F1": {"Vzz_1e21_V_per_m2": 8.95, "asymmetry": 0.34}, "F2": {"Vzz_1e21_V_per_m2": 11.4, "asymmetry": 0.48}}}, "ground_state": {"method": "r²SCAN+U", "program": "our DFT code", "energy_above_hull_meV_per_atom": 6, "magnetic_order": "ferrimagnetic"}, "notes_on_the_results": {"notes": ["Among the atoms of Cu, Vzz lies along 2 different directions.", "By Löwdin's projections, Cu's d orbitals hold 9.19 electrons, and dxy + dx²−y² − (dxz + dyz)/2 − dz² is −0.69, with z along the axis of Vzz. These counts move charge from anions to cations, so they compare only between sites with like neighbours, and to about 0.03 electron. A positive imbalance makes Vzz more positive, but uneven p orbitals, which aren't counted, often outweigh it.", "The remaining notes are on the crystal's structure and ground state.", "The electrons with a U may settle in several states, and this is the lowest that a search found in this cell."]}, "run_times": {"this_property": ["Our DFT code, r²SCAN+U single point with electric field gradients (16 atoms, 144 k-points, spin-polarised): 45 s on 16 vCPUs (Intel Xeon).", "Our DFT code, r²SCAN+U single point (16 atoms, 144 k-points, spin-polarised): 28 s on 16 vCPUs (AMD EPYC).", "Together these used 19 vCPU-minutes."]}}